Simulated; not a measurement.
{"what": "The passage of one Pb atom through monolayer 1H-WS₂ with two S vacancies, one in each face and as close as they can be.", "series": ["Metals through monolayer 1H-WS₂ with two S vacancies, one in each face and as close as they can be (the metal changes)", "Pb through openings in monolayer 1H-WS₂ (the opening changes)", "Pb through sheets with two chalcogen vacancies, one in each face and as close as they can be (the sheet changes)"], "method": "Plane-wave PAW DFT in our DFT code, with a smooth cutoff about 330 eV, Gaussian smearing of 0.01 eV, a dipole correction and a search for lower electronic states at each minimum and top. Structures, and every value that names no other method, are from r²SCAN+rVV10 on Γ alone, at its own lattice constant. The values of HSE06+rVV10, rev-vdW-DF2, RPBE are single points at those structures, and not their own minima or saddles. HSE06's rVV10 has our DFT code's own fitted damping. RPBE has no dispersion. Each value under energies includes the change that r²SCAN+rVV10 gave on a Γ-centred 3×3 k-mesh. The periodic cell is neutral, with one guest, and the sheet free-standing, with no substrate, metal film or field. Energies are static, with no zero-point or thermal terms, and with collinear spin and no spin–orbit coupling.", "search": "The learned potential PET-MAD-S 1.6 proposed the structures: it dropped the atom on up to ten spots of each face (or of one, where they're alike) and put it at 16 random places in the sheet, all within 2.4 Å of the defect's middle, and relaxed 6 ways through, of which 3 had their minima relaxed in DFT. The minima and tops given here were then relaxed in r²SCAN+rVV10, with every atom free and the cell fixed, the tops by a climbing elastic band. The atom was also dropped into the widest channel in r²SCAN+rVV10 itself. The path is the lowest over all those hops, which may be joined through copies by symmetry. Hops that looked far lower than the highest weren't climbed. No path was tried on which the atom stays behind in place of one of the sheet's, so a lower route may exist.", "lab_check": "The barriers are unchecked, as we found no measured one for a metal's passage through a known opening. Against related measurements, mostly on supported sheets or bulk crystals, r²SCAN+rVV10 missed two of our marks. Taking a top under the free atom's energy plus 0.3 eV as passable, it gave 4 of 5 reported outcomes (3 of them inferred with DFT's help), but not the only one that was blocked, Au at bilayer silica. For K on graphene it gave a binding 46% (0.46 eV) stronger, and a height just over 7% lower, than those on graphite, against marks of 25% and 7%. It met our marks on 6 bond lengths in graphene's holes (1.2% off on average; 4 are EXAFS fits of N-doped carbon powders) and on adatoms' sites and magnetism (5 of 6 right, but not Co's site).", "known_errors": "The search can miss a lower path or minimum. A second one, with other random starts and twice the effort, moved 5 of 58 random cases' barriers by over 0.1 eV: one down by 0.4 eV (53%), and four up by 8 to 14%. Another learned potential led DFT to a barrier over 0.1 eV lower in 2 of 27 (by 4 to 5%), and to such a deeper minimum in 1 of 28 (by 7% of its binding). Cells about twice as large moved 10 barriers by 0.05 eV on average (1.5% of their mean, but 45% of the smallest), and their binding energies by up to 7%, though the cases that depend most on the k-mesh weren't among them. In 4 cases VASP, on the same structures, differed by up to 0.02 eV in the barrier (at most 8%) and up to 0.13 eV in the binding energy (29% of that one).", "definitions": "A minimum counts if the guest has pulled none of the sheet's atoms from its place and lies within 3.2 Å of the defect's axis, or else only where no other was found. A landing is the lowest such one that an atom dropped from that side relaxed into, which can lie within the sheet, or at which the proposed paths stopped at over 2.1 Å from the middle on that side, if the way from there has the same top. A barrier is the path's top over that landing, so it leaves out the energy to get away again afterwards. The binding energy is the free atom's and the empty sheet's, less that of the deepest minimum that counts, which needn't lie on the path. A height is over the sheet's middle plane, as that lies about the atom. The solid metal is fcc Pb.", "empty_sheet": {"cell": "W27S52", "unstrained_lattice_constant_A": 3.17, "faces_are_alike": true, "widest_straight_channel_radius_to_the_nuclei_A": 1.73, "cell_moment_muB": {"r²SCAN+rVV10": 0.0, "HSE06+rVV10": 0.0, "rev-vdW-DF2": 0.0, "RPBE": 0.0}, "highest_filled_and_lowest_empty_level_from_the_upper_vacuum_eV": {"r²SCAN+rVV10": [-5.91, -4.51], "HSE06+rVV10": [-6.18, -4.34]}, "about": "This is the lowest form that was found from starts near the plain cut. One whose atoms have hopped to other sites could be lower.", "largest_move_as_the_opening_relaxed_A": 0.19}, "free_atom_moment_muB": {"r²SCAN+rVV10": 2.0, "HSE06+rVV10": 2.0, "rev-vdW-DF2": 2.0, "RPBE": 2.0}, "energies": {"barrier_from_above_eV": {"r²SCAN+rVV10": 5.41, "HSE06+rVV10": 4.94, "rev-vdW-DF2": 5.6, "RPBE": 6.09}, "binding_energy_eV": {"r²SCAN+rVV10": 2.69, "HSE06+rVV10": 2.99, "rev-vdW-DF2": 2.7, "RPBE": 1.81}, "top_over_the_free_atom_eV": {"r²SCAN+rVV10": 2.72, "HSE06+rVV10": 1.95, "rev-vdW-DF2": 2.89, "RPBE": 4.28}, "deepest_minimum_over_the_solid_metal_eV": {"r²SCAN+rVV10": 0.41}, "top_over_the_solid_metal_eV": {"r²SCAN+rVV10": 5.82}, "deepest_minimum_over_an_adatom_on_the_perfect_sheet_eV": {"r²SCAN+rVV10": -1.74, "HSE06+rVV10": -2.05, "rev-vdW-DF2": -1.71, "RPBE": -1.38}, "top_over_an_adatom_on_the_perfect_sheet_eV": {"r²SCAN+rVV10": 3.67, "HSE06+rVV10": 2.9, "rev-vdW-DF2": 3.88, "RPBE": 4.71}}, "agreement": {"barrier_from_above": "The 4 functionals span 1.15 eV (21% of r²SCAN+rVV10's value), and agree on the sign.", "binding_energy": "The 4 functionals span 1.18 eV (44% of r²SCAN+rVV10's value), and agree on the sign.", "top_over_the_free_atom": "The 4 functionals span 2.33 eV (86% of r²SCAN+rVV10's value), and agree on the sign."}, "rates": {"about": "log₁₀ of the passages a second of an atom at the upper landing, by Arrhenius's law with an assumed, and not calculated, attempt frequency of 10¹³ per second. It leaves out getting away on the far side, and the atom's leaving by easier ways.", "at_100_C": {"r²SCAN+rVV10": -60.1, "HSE06+rVV10": -53.7, "rev-vdW-DF2": -62.6, "RPBE": -69.3, "spread_in_decades": 15.5}, "at_400_C": {"r²SCAN+rVV10": -27.5, "HSE06+rVV10": -24.0, "rev-vdW-DF2": -28.9, "RPBE": -32.6, "spread_in_decades": 8.6}}, "landing_from_above": {"height_A": 2.55, "nearest_neighbours_A": {"W": [3.04, 3.04, 3.07]}, "guest_hirshfeld_moment_muB": 0.0, "guest_bader_charge_e": 0.6, "largest_move_of_a_sheet_atom_A": 0.13, "cell_moment_muB": {"r²SCAN+rVV10": 0.0, "HSE06+rVV10": 0.0, "rev-vdW-DF2": 0.0, "RPBE": 0.0}, "highest_filled_and_lowest_empty_level_from_the_upper_vacuum_eV": {"r²SCAN+rVV10": [-5.03, -4.44], "HSE06+rVV10": [-5.28, -4.31]}}, "top_of_the_path": {"height_A": 0.0, "nearest_neighbours_A": {"W": [2.54, 2.57, 2.57]}, "guest_hirshfeld_moment_muB": 0.0, "guest_bader_charge_e": -0.07, "sheet_bonds_opened": ["W–W from 2.84 to 4.80 Å", "W–W from 2.84 to 4.80 Å"], "sheet_bonds_made": ["S–W from 4.14 to 2.55 Å", "S–W from 4.14 to 2.55 Å"], "largest_move_of_a_sheet_atom_A": 1.67, "cell_moment_muB": {"r²SCAN+rVV10": 0.0, "HSE06+rVV10": 0.0, "rev-vdW-DF2": 0.0, "RPBE": 0.0}, "highest_filled_and_lowest_empty_level_from_the_upper_vacuum_eV": {"r²SCAN+rVV10": [-5.38, -4.42], "HSE06+rVV10": [-5.64, -4.26]}, "energy_of_bending_the_sheet_alone_eV": 6.38}, "path": {"about": "From above to below, in r²SCAN+rVV10, without the finer mesh. Energies count from the landing from above, and the images' include the smearing's entropy.", "steps": [{"minimum_eV": 0.0, "height_A": 2.55, "nearest_neighbours_A": {"W": [3.04, 3.04, 3.07]}}, {"hop": "climbed", "top_eV": 5.36, "images_height_A": [2.55, 2.41, 1.7, 1.02, 0.0, -1.08, -1.92, -2.4, -2.55], "images_eV": [0.0, 0.65, 4.33, 5.25, 5.36, 5.22, 4.14, 0.77, 0.0], "images_cell_moment_muB": [0, 0, 0, 0, 0, 0, 0, 0, 0]}, {"minimum_eV": 0.0, "height_A": -2.55, "nearest_neighbours_A": {"W": [3.04, 3.04, 3.07]}}], "crosses_this_far_from_the_axis_A": 0.8, "higher_paths_tops_eV": [5.89]}, "structures": {"about": "Cartesian positions in Å, from r²SCAN+rVV10, of the guest and of 24 of the sheet's atoms about its way.", "cell": [[14.265, 8.236, 0.0], [-14.265, 8.236, 0.0], [0.0, 0.0, 17.0]], "empty": ["W 3.12 -1.80 0.00", "W 1.42 0.82 0.00", "S 3.05 0.02 1.56", "S 3.05 0.02 -1.56", "W 4.71 0.92 0.00", "W -1.42 0.82 0.00", "W -3.15 3.62 0.00", "S -1.54 2.64 1.56", "S -1.54 2.64 -1.56", "W 0.00 3.60 0.00", "S 1.54 2.64 1.56", "S 1.54 2.64 -1.56", "W 3.15 3.62 0.00", "S 4.74 2.74 1.56", "S 4.74 2.74 -1.56", "W -3.12 -1.80 0.00", "S -1.51 -2.65 1.56", "S -1.51 -2.65 -1.56", "W 1.56 -4.54 0.00", "W 0.00 -1.64 0.00", "S 1.51 -2.65 1.56", "S 1.51 -2.65 -1.56", "S -3.05 0.02 1.56", "S -3.05 0.02 -1.56"], "landing_from_above": ["Pb 0.06 0.03 2.56", "W 3.15 -1.77 0.02", "W 1.53 0.89 0.01", "S 3.14 0.04 1.57", "S 3.12 0.01 -1.55", "W 4.75 0.93 -0.02", "W -1.48 0.71 0.03", "W -3.13 3.60 0.01", "S -1.51 2.61 1.57", "S -1.51 2.61 -1.53", "W 0.04 3.61 0.02", "S 1.61 2.70 1.57", "S 1.57 2.69 -1.55", "W 3.18 3.65 -0.02", "S 4.77 2.75 1.54", "S 4.76 2.75 -1.58", "W -3.18 -1.83 0.01", "S -1.59 -2.71 1.58", "S -1.56 -2.68 -1.55", "W 1.55 -4.51 0.01", "W -0.13 -1.64 0.03", "S 1.50 -2.62 1.56", "S 1.50 -2.61 -1.53", "S -3.14 -0.03 1.58", "S -3.10 -0.01 -1.55"], "top_of_the_path": ["Pb 0.66 0.38 0.00", "W 3.18 -1.92 0.00", "W 2.86 1.65 0.00", "S 3.38 -0.10 1.59", "S 3.38 -0.10 -1.59", "W 5.12 0.66 0.00", "W -1.87 0.82 0.00", "W -3.18 3.61 0.00", "S -1.61 2.68 1.56", "S -1.61 2.68 -1.56", "W -0.07 3.71 0.00", "S 1.61 2.98 1.59", "S 1.61 2.98 -1.59", "W 3.13 4.11 0.00", "S 4.65 2.68 1.50", "S 4.65 2.68 -1.50", "W -3.23 -1.87 0.00", "S -1.70 -2.79 1.63", "S -1.70 -2.79 -1.63", "W 1.54 -4.56 0.00", "W -0.22 -2.03 0.00", "S 1.52 -2.73 1.56", "S 1.52 -2.73 -1.56", "S -3.27 -0.08 1.63", "S -3.27 -0.08 -1.63"]}, "run_times": ["relaxation with r²SCAN+rVV10 in our DFT code (3 atoms): 5 s on 8 vCPUs (AMD EPYC).", "starting structures, relaxed by the learned potential PET-MAD-S 1.6 (79 atoms): 45 s on 4 vCPUs (AMD EPYC).", "r²SCAN+rVV10 relaxations in our DFT code, with searches for lower electronic states, 18 runs (79 to 80 atoms): 65 to 351 s each on 16 vCPUs (AMD EPYC, Intel Xeon).", "a search for resting places and paths, by the learned potential PET-MAD-S 1.6 (80 atoms): 789 s on 8 vCPUs (AMD EPYC).", "r²SCAN+rVV10 climbing elastic band in our DFT code, with a search for lower electronic states at its top, 3 runs (80 atoms): 349 to 429 s each on 16 vCPUs (AMD EPYC).", "single points in our DFT code, with searches for lower electronic states, by r²SCAN+rVV10, rev-vdW-DF2, RPBE, 4 runs (1 to 80 atoms): 110 to 457 s each on 16 vCPUs (AMD EPYC).", "HSE06+rVV10 single point in our DFT code, started from r²SCAN+rVV10's, with searches for lower electronic states, 2 runs (80 atoms): 1,797 to 2,209 s each on 16 vCPUs (Intel Xeon).", "single points in our DFT code, with searches for lower electronic states, by r²SCAN+rVV10 (79 atoms): 104 s on 16 vCPUs (AMD EPYC).", "HSE06+rVV10 single point in our DFT code, started from r²SCAN+rVV10's, with searches for lower electronic states, 2 runs (1 to 79 atoms): 18 to 28 s each on one H200.", "r²SCAN+rVV10 relaxation of the solid metal in our DFT code (1 atoms): 10 s on 8 vCPUs (AMD EPYC)."]}